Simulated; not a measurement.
{"formula": "Tb3SiBr3", "space_group": "I4_132", "property": "band gap", "method": {"name": "HSE06, without phonons or spin–orbit coupling", "program": "our DFT code", "known_error": "In our tests HSE06 closed several narrow gaps, of up to 0.3 eV, and an optical one of 0.75 eV. A zero can also be false where the real crystal has a lower symmetry."}, "notes": ["The calculation keeps the crystal's symmetry, so it could miss a gap that needs orbitals or charges to order, or atoms to pair.", "The remaining notes are on the crystal's structure and ground state.", "Tb is calculated as trivalent, with its 4f electrons held in the core, so their moment and levels are left out. Its PAW file is pslibrary's, regenerated with an added f projector that was set by agreement with VASP."], "structure": {"cell": {"a": 11.494}, "sites": [["Tb", "24g", 0.125, 0.1142, 0.3642], ["Si", "8a", 0.125, 0.125, 0.125], ["Br", "24h", 0.125, 0.3827, 0.8673]], "relaxed_in": "r²SCAN+rVV10", "starting_structure": "a measured one from the Crystallography Open Database"}, "values": {"band_gap_eV": 0.0}, "ground_state": {"method": "r²SCAN+rVV10", "program": "our DFT code", "energy_above_hull_meV_per_atom": 0, "band_gap_eV": 0.0, "magnetic_order_without_4f_moments": "none"}, "run_times": {"this_property": ["Our DFT code, HSE06 single point with band energies (28 atoms, 3×3×3 k-mesh, bands at 3 k-points): 5.8 min on 32 vCPUs (AMD EPYC)."]}}